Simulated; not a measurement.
{"material": "amorphous As₂₇Si₂₃Se₅₀", "family": "infrared chalcogenide glasses", "design": {"base": "Se", "second": "As", "second_percent": 27, "third": "Si", "third_percent": 23, "fourth": null, "fourth_percent": 0}, "nominal_atomic_percent": {"As": 27.0, "Se": 50.0, "Si": 23.0}, "method": "One cell of this glass, which learned potentials quenched from the melt and DFT then relaxed. One cell's values scatter about the glass's. The melts were cooled under a load, which was chosen to bring six trial glasses near their measured densities. So fast a quench leaves more disorder than a real glass has, and the composition may really crystallise or unmix. VASP then calculated the cells in r²SCAN+rVV10 at one k-point, without spin. A cell counts as relaxed if no force is over 0.15 eV/Å. A learned potential proposes how the ions follow a strain or a field, and directions in which it slides are pinned. That can leave one cell's modulus a fifth too high. The moduli are Voigt's averages, an upper bound. Neighbours are counted within 0.4 Å of the sum of their covalent radii but not across four-membered rings, and their means are over the atoms. The mean bond length averages each kind of bond's median. The formation energy is from the elements' crystals and molecules, whose runs had their own cutoff and k-meshes, with no correction. The electrons' responses are plain r²SCAN's. The spectrum is of independent electrons on a finer mesh, with the empty bands raised by HSE06's shift. Tauc's line is fitted where α is 100,000 to 400,000 per cm. The index is at 1550 nm, from that spectrum alone. The index leaves out the defects' absorption, below the Tauc gap or under 0.25 eV in r²SCAN. A nearly gapless cell's index can be a fifth from the others'.", "check_against_measurements": {"summary": "Against measurements on chalcogenide films and glasses, this method's mean error, and its root-mean-square error in a change, were: density 3% low and 4% (32 cases, and 1 with no value); Young's modulus 14% low and 20% (32 cases); index 7% high and 11% (18 cases); dielectric constant κ 4% high and 24% (8 cases, and 2 with no value); Tauc gap 22% low and 29% (27 cases). Over amorphous materials of all sorts, they were 1% high and 2% for 50 bond lengths, and 1% high and 13% for 53 coordination numbers. Between like materials the Tauc gap did no better than predicting no change. There were too few cases to judge dielectric constant κ. No formation energy or thermal conductivity was compared.", "properties": {"density": {"bar": "met", "least_change_taken_as_resolved": "10%"}, "Young's modulus": {"bar": "missed, with an error in a change of 20%, against a bar of 13% and 44% for predicting no change", "least_change_taken_as_resolved": "22%"}, "refractive index": {"bar": "missed, with an error in a change of 11%, against a bar of 3.5% and 22% for predicting no change", "least_change_taken_as_resolved": "13%"}, "mean bond length": {"bar": "missed, with an error in a change of 2.7% among films, against a bar of 2% and 22% for predicting no change", "least_change_taken_as_resolved": "4%"}, "mean coordination number": {"bar": "missed, with an error in a change of 13% (15% among films), against a bar of 10% and 69% for predicting no change", "least_change_taken_as_resolved": "17%"}}, "failed": {"Tauc gap, between like materials": "an error in a change of 29%, against a bar of 9% and 24% for predicting no change"}}, "atoms_in_the_cell": {"As": 28, "Se": 51, "Si": 23}, "density_g_per_cm3": 3.819, "youngs_modulus_gpa": 16.871, "mean_coordination": 2.725, "mean_bond_length_angstrom": 2.359, "formation_energy_ev_per_atom": -0.235, "static_dielectric_constant": 8.072, "refractive_index": 2.519, "tauc_gap_ev": 1.91, "bulk_modulus_gpa": 14.279, "shear_modulus_gpa": 6.474, "electronic_dielectric_constant": 6.118, "hse06_gap_between_levels_at_gamma_ev": 1.449, "failures": [], "structure_from_the_learned_potential": {"cubic_cell_side_angstrom": 14.264, "positions_angstrom": {"As": [[3.813, 2.228, 6.949], [8.355, 11.308, 13.175], [5.016, 3.625, 8.597], [9.662, 12.222, 1.738], [8.858, 9.951, 2.448], [9.262, 7.011, 11.132], [2.224, 5.739, 9.369], [7.257, 6.609, 1.64], [2.592, 0.42, 8.116], [12.581, 0.382, 7.034], [0.084, 6.643, 10.119], [4.466, 11.481, 7.346], [11.359, 2.498, 6.697], [9.645, 8.81, 9.448], [4.552, 14.092, 9.492], [11.897, 12.608, 2.779], [14.191, 2.244, 3.791], [2.542, 4.192, 6.105], [10.454, 13.792, 4.412], [10.735, 12.996, 6.737], [5.14, 0.617, 5.634], [4.965, 2.034, 10.513], [5.452, 5.889, 3.178], [7.201, 11.043, 3.94], [2.9, 4.811, 11.542], [8.368, 13.653, 3.229], [10.352, 11.477, 11.674], [3.249, 13.302, 6.124]], "Se": [[14.021, 9.597, 3.887], [1.101, 12.366, 0.272], [8.782, 6.296, 5.143], [13.191, 4.513, 9.892], [7.706, 4.178, 12.886], [3.209, 7.956, 9.682], [8.013, 1.166, 8.201], [9.425, 8.179, 13.328], [7.139, 10.347, 11.245], [12.891, 0.276, 9.394], [13.333, 1.942, 12.718], [9.445, 12.872, 9.917], [6.828, 2.306, 1.853], [0.978, 5.239, 12.994], [1.264, 8.669, 0.551], [7.535, 8.261, 8.347], [12.358, 6.923, 1.684], [3.965, 0.021, 13.263], [14.139, 7.591, 7.877], [0.579, 3.422, 7.271], [12.588, 5.565, 5.023], [5.554, 7.341, 12.615], [12.371, 10.26, 0.535], [6.81, 12.11, 7.162], [1.323, 10.967, 8.382], [10.197, 9.413, 4.376], [7.074, 3.16, 5.373], [11.525, 4.884, 13.178], [12.477, 11.36, 6.397], [2.607, 2.509, 10.895], [5.491, 6.2, 6.846], [10.831, 7.368, 7.894], [9.181, 5.18, 1.893], [10.018, 2.171, 11.0], [1.524, 5.763, 2.994], [3.367, 10.761, 3.515], [3.468, 2.379, 2.826], [11.616, 13.337, 12.609], [3.254, 10.706, 11.845], [7.432, 13.535, 13.114], [5.287, 10.741, 0.335], [8.71, 4.629, 8.604], [13.884, 10.071, 11.6], [5.341, 13.664, 2.208], [10.475, 1.892, 4.525], [2.605, 8.451, 5.919], [1.217, 13.429, 11.03], [6.267, 8.95, 4.999], [13.117, 3.408, 2.008], [4.312, 4.536, 0.104], [10.017, 1.803, 0.472]], "Si": [[4.291, 9.953, 5.459], [12.04, 10.728, 4.248], [7.553, 8.259, 12.041], [8.424, 3.436, 0.669], [13.251, 3.466, 5.633], [8.745, 6.605, 7.386], [6.138, 14.215, 7.695], [13.515, 5.429, 2.951], [5.308, 11.411, 2.542], [7.169, 3.257, 7.643], [1.369, 11.187, 10.641], [0.18, 10.409, 13.805], [13.618, 8.796, 1.795], [6.654, 5.424, 5.168], [6.264, 5.621, 13.931], [1.878, 3.649, 3.861], [1.839, 8.73, 8.043], [2.49, 12.67, 12.754], [5.564, 12.999, 0.037], [5.117, 3.819, 2.109], [11.159, 2.65, 12.932], [10.979, 0.11, 10.673], [13.435, 4.169, 12.125]]}}, "structure_relaxed_by_dft": {"cubic_cell_side_angstrom": 14.332, "positions_angstrom": {"As": [[3.9, 2.347, 7.1], [8.315, 11.42, 13.289], [5.206, 3.666, 8.738], [9.658, 12.21, 1.646], [8.863, 9.942, 2.44], [9.268, 7.16, 11.189], [2.316, 5.722, 9.448], [7.293, 6.634, 1.686], [2.645, 0.555, 8.297], [12.589, 0.355, 7.031], [0.15, 6.584, 10.16], [4.468, 11.559, 7.468], [11.356, 2.474, 6.628], [9.545, 8.964, 9.46], [4.629, 14.206, 9.582], [11.914, 12.572, 2.644], [0.017, 2.273, 3.819], [2.55, 4.262, 6.22], [10.531, 13.828, 4.308], [10.798, 13.003, 6.671], [5.136, 0.672, 5.715], [5.13, 2.047, 10.66], [5.504, 5.895, 3.24], [7.274, 11.088, 4.008], [2.992, 4.822, 11.649], [8.477, 13.755, 3.15], [10.323, 11.541, 11.78], [3.246, 13.45, 6.304]], "Se": [[14.089, 9.62, 3.805], [0.986, 12.423, 0.212], [8.747, 6.394, 5.218], [13.409, 4.405, 9.947], [7.762, 4.25, 12.979], [3.226, 7.981, 9.724], [8.115, 1.146, 8.236], [9.377, 8.25, 13.465], [7.091, 10.412, 11.35], [12.884, 0.432, 9.406], [13.337, 1.904, 12.779], [9.515, 12.903, 9.946], [6.863, 2.315, 1.848], [1.05, 5.123, 13.095], [1.251, 8.723, 0.466], [7.455, 8.182, 8.449], [12.476, 6.885, 1.626], [3.882, 0.03, 13.333], [14.28, 7.478, 7.88], [0.571, 3.292, 7.244], [12.623, 5.517, 4.982], [5.551, 7.376, 12.733], [12.373, 10.211, 0.457], [6.809, 12.201, 7.217], [1.345, 10.96, 8.413], [10.253, 9.421, 4.342], [7.169, 3.137, 5.413], [11.635, 4.899, 13.22], [12.609, 11.469, 6.262], [2.743, 2.536, 10.918], [5.402, 6.102, 6.881], [10.833, 7.536, 7.94], [9.222, 5.205, 1.942], [9.957, 2.152, 11.121], [1.57, 5.8, 3.055], [3.41, 11.132, 3.661], [3.506, 2.412, 2.886], [11.694, 13.385, 12.611], [3.215, 10.757, 11.926], [7.367, 13.624, 13.11], [5.26, 10.847, 0.396], [8.886, 4.607, 8.605], [13.919, 10.092, 11.593], [5.4, 13.809, 2.192], [10.576, 1.871, 4.414], [2.609, 8.547, 5.924], [1.166, 13.461, 11.041], [6.185, 9.012, 4.961], [13.337, 3.388, 1.959], [4.343, 4.573, 0.161], [10.081, 1.857, 0.522]], "Si": [[4.285, 10.094, 5.525], [12.091, 10.732, 4.15], [7.535, 8.334, 12.149], [8.465, 3.473, 0.696], [13.304, 3.433, 5.622], [8.803, 6.626, 7.468], [6.188, 14.32, 7.749], [13.634, 5.414, 2.935], [5.376, 11.565, 2.605], [7.304, 3.246, 7.689], [1.35, 11.217, 10.674], [0.108, 10.444, 13.805], [13.677, 8.795, 1.728], [6.675, 5.399, 5.241], [6.296, 5.658, 14.041], [1.951, 3.704, 3.946], [1.852, 8.725, 8.061], [2.427, 12.734, 12.799], [5.522, 13.103, 0.032], [5.167, 3.834, 2.161], [11.176, 2.667, 13.001], [10.999, 0.132, 10.719], [13.536, 4.125, 12.191]]}}, "run_times": ["melt and quench on a learned NEP in LAMMPS, and an anneal on PET-MAD-S 1.6, 6 runs (96 to 102 atoms): 1,223 to 1,539 s each on 4 vCPUs (AMD EPYC).", "r²SCAN+rVV10 relaxation in VASP, 6 runs (96 to 102 atoms): 349 to 1,909 s each on 16 vCPUs (AMD EPYC, Intel Xeon).", "r²SCAN response to a field in VASP, 4 runs (96 to 102 atoms): 1,019 to 3,028 s each on 16 vCPUs (AMD EPYC, Intel Xeon).", "r²SCAN+rVV10 force constants in VASP, 4 runs (96 to 102 atoms): 541 to 732 s each on 16 vCPUs (AMD EPYC).", "r²SCAN+rVV10 elastic constants in VASP, 6 runs (96 to 102 atoms): 704 to 1,163 s each on 16 vCPUs (AMD EPYC, Intel Xeon).", "HSE06 levels in VASP, 4 runs (96 to 102 atoms): 160 to 220 s each on 16 vCPUs (AMD EPYC, Intel Xeon).", "r²SCAN optical spectrum in VASP, 4 runs (96 to 102 atoms): 395 to 635 s each on 16 vCPUs (AMD EPYC, Intel Xeon)."]}